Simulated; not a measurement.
{"formula": "EuSn", "space_group": "Cmcm", "property": "magnetic ground state among collinear orders", "method": {"name": "r²SCAN", "program": "dft", "known_error": "On compounds whose moments are Eu's in our tests, it told rightly whether a magnet has a net moment or is an antiferromagnet in 40 of 65, gave a net moment to 25 of the 51 antiferromagnets, and gave moments to all 6 that have no magnetic order. Its competing phases and elements may have used one too. Put on one zero, their energies agreed within 0.13 meV per atom in nine of ten, but about one magnetic run in fifty ended in another state."}, "notes": ["The moments are spins alone, and a site's is that within a sphere whose radius is about 0.4 of its atom's shortest bond.", "The values with spin–orbit coupling rest on a further run, with no atom moved and the spins started along c. All the others leave it out.", "The polarisation is averaged over about 0.1 eV.", "Eu's filled 4f levels lie too high, and can add states of one spin at the Fermi level, so the polarisation may be far too large.", "r²SCAN puts Eu's filled 4f levels too high, which narrows the gap of a compound of divalent Eu or closes it, and its volume can be 5% too small.", "r²SCAN can choose the wrong magnetic order in a metal."], "caution": "Some of these results are doubtful; see the notes after them.", "values": {"magnetic_order": "ferromagnetic", "kind_of_order_is_decided_in_this_method": true, "net_moment_μB_per_formula_unit": 7.16, "magnetisation_T": 1.29, "site_moments_μB": {"Eu": 6.9, "Sn": -0.04}, "spin_polarisation_at_fermi_level_percent": 80, "with_spin_orbit": {"sizes_of_spin_moments_μB": {"Eu": 6.86}, "net_spin_moment_μB_per_formula_unit": 7.13}, "without_it_on_the_same_k_points": {"sizes_of_spin_moments_μB": {"Eu": 6.9}, "net_spin_moment_μB_per_formula_unit": 7.16}, "list_of_orders": [{"order": "parallel spins", "energy_meV_per_magnetic_atom": 0}, {"order": "spins opposed in all of the Eu–Eu pairs at 3.89 Å, none at 4.28 Å and all at 6.40 Å", "energy_meV_per_magnetic_atom": 19.6}, {"order": "spins opposed in 1/4 of the Eu–Eu pairs at 3.89 Å, 1/4 at 4.28 Å and half at 6.40 Å", "energy_meV_per_magnetic_atom": 19.9}, {"order": "spins opposed in half of the Eu–Eu pairs at 3.89 Å, half at 4.28 Å and none at 6.40 Å", "energy_meV_per_magnetic_atom": 23}]}, "structure": {"cell": {"a": 4.908, "b": 11.827, "c": 4.443}, "sites": [["Eu", "4c", 0, 0.1352, 0.25], ["Sn", "4c", 0, 0.4185, 0.25]], "relaxed_in": "r²SCAN", "starting_structure": "a calculated one from the Materials Project"}, "ground_state": {"method": "r²SCAN", "program": "dft", "energy_above_hull_meV_per_atom": 0}, "notes_on_the_results": {"notes": ["By their coarse meshes of k-points, the list's energies can be several meV off.", "This is the lowest state found from ten collinear starts. The list's distances and energies, per Eu, are from rougher runs with fewer k-points, on the structure relaxed from parallel spins. With the full k-points, and relaxed only where that promised a gain, the best other state lies 20 meV per Eu higher. The list leaves out further states, from +24 up.", "Spin–orbit coupling takes the ground state's density of states at the Fermi level from 0.68 to 1.29 per eV per atom. So large a change may come from a sharp peak, and is then unreliable."]}}